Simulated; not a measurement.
{"formula": "Ru2TiSi", "space_group": "Fm-3m", "property": "Seebeck coefficient against doping and temperature", "of": {"carriers": "holes"}, "method": {"name": "Boltzmann equation at a constant relaxation time, on HSE06's bands with spin–orbit coupling, as our own script fitted them to its levels and r²SCAN's", "program": "The DFT code and BoltzTraP2 26.3.1", "known_error": "In our tests on five undoped semimetals at 300 K, it had the wrong sign in two, and missed the measured coefficients by 8 to 79 μV/K, while it gave another, Fe₂VAl, a false gap of about 1 eV. In later tests with the DFT code on ScAs and WSi₂, whose bands overlap by over 1 eV, it had the right signs, and missed their small coefficients by up to 7 μV/K. In our tests on 16 doped crystals with gaps under 1 eV in r²SCAN, it missed 66 measured coefficients by 20 μV/K in the median, and nine in ten by under 70."}, "notes": ["BoltzTraP2 interpolated the bands from 80 k-points that symmetry leaves distinct, and misses further points near the edges by about 1 meV.", "In an intermetallic compound of a transition metal, HSE06 can make the gap far too wide.", "Each mass is that of one parabolic band with as many holes and the same conductivity or Seebeck coefficient. Those are of the holes alone, and count the undoped crystal's own among them.", "While one sign of carrier conducts, the coefficient depends on how the relaxation time changes with energy, and not on its length. The second set of values has scattering in proportion to the density of states, which in doped crystals missed measurements by more, nearly always falling short, and sometimes had the wrong sign.", "Doping only moves the Fermi level in the static crystal's bands, which is crude at 10²¹ per cm³. Phonon drag and polarons are left out, and whether the crystal can be so doped or so heated isn't calculated.", "The remaining notes are on the crystal's structure and ground state.", "In an intermetallic compound, boride, carbide or silicide of a transition metal, the gap in r²SCAN can be too wide as well as too narrow."], "caution": "Some of these results are doubtful; see the notes after them.", "structure": {"cell": {"a": 5.96}, "sites": [["Ru", "8c", 0.25, 0.25, 0.25], ["Ti", "4a", 0, 0, 0], ["Si", "4b", 0.5, 0.5, 0.5]], "relaxed_in": "r²SCAN", "starting_structure": "a calculated one from the Materials Cloud three-dimensional crystals database, as copied in the data set Massive Atomic Diversity"}, "values": {"net_doping_per_cm3": [1e+18, 1e+19, 1e+20, 1e+21], "seebeck_coefficient_microvolt_per_K": {"300 K": [391, 206, 75, null], "600 K": [495, 303, 134, null], "900 K": [340, 356, 179, null]}, "seebeck_coefficient_with_scattering_by_density_of_states_microvolt_per_K": {"300 K": [324, 146, 44, null], "600 K": [427, 236, 85, null], "900 K": [384, 291, 122, null]}, "conductivity_over_relaxation_time_1e18_per_ohm_m_s": {"300 K": [0.1, 1.0, 9.4, null], "600 K": [0.096, 0.95, 9.1, null], "900 K": [0.16, 0.92, 8.8, null]}, "undoped_seebeck_coefficient_microvolt_per_K": {"600 K": 152, "900 K": 128}, "undoped_seebeck_coefficient_with_scattering_by_density_of_states_microvolt_per_K": {"600 K": 419, "900 K": 304}, "undoped_conductivity_over_relaxation_time_1e18_per_ohm_m_s": {"600 K": 0.0063, "900 K": 0.12}, "undoped_carriers_of_each_sign_per_cm3": {"600 K": 4e+16, "900 K": 8.1e+17}, "fermi_level_below_the_valence_band_top_eV": {"300 K": [-0.05, 0.02, 0.15, null], "600 K": [-0.16, -0.03, 0.14, null], "900 K": [-0.27, -0.11, 0.11, null]}, "conductivity_mass_in_electron_masses": {"300 K": [0.28, 0.28, 0.3, null], "600 K": [0.29, 0.3, 0.31, null], "900 K": [0.31, 0.31, 0.32, null]}, "seebeck_mass_in_electron_masses": {"300 K": [0.45, 0.47, 0.56, null], "600 K": [0.51, 0.52, 0.56, null], "900 K": [0.55, 0.55, 0.57, null]}, "highest_power_factor_over_relaxation_time_1e10_W_per_m_K2_s": {"300 K": 5.5, "600 K": 16, "900 K": 30}, "doping_at_that_power_factor_per_cm3": {"300 K": 6e+19, "600 K": 1e+20, "900 K": 2e+20}, "seebeck_coefficient_at_that_power_factor_microvolt_per_K": {"300 K": 97, "600 K": 124, "900 K": 131}, "with_a_coefficient_of_at_least_100_microvolt_per_K": {"highest_power_factor_over_relaxation_time_1e10_W_per_m_K2_s": {"300 K": 5.5}, "doping_at_that_power_factor_per_cm3": {"300 K": 6e+19}, "seebeck_coefficient_at_that_power_factor_microvolt_per_K": {"300 K": 101}}, "gap_of_these_bands_eV": 0.71}, "ground_state": {"method": "r²SCAN", "program": "dft", "energy_above_hull_meV_per_atom": 0, "magnetic_order": "none"}, "notes_on_the_results": {"notes": ["The bands are r²SCAN's, corrected by a fit to HSE06's own levels at 58 k-points. Near the edges the fit misses a point that is left out of it by about 2 meV, on average.", "The bands have a gap of 0.71 eV, against a gap of 0.08 eV in r²SCAN with spin–orbit coupling.", "Within 0.3 eV of their top, the valence bands have maxima at Γ (one valley, shared by 2 bands) and at Γ (one valley, 0.08 eV lower).", "The undoped crystal's own electrons and holes change the coefficient by 10 μV/K or more up to 10¹⁸ per cm³ at 900 K, and the second set's often at heavier doping and lower temperature too. Those values hang on the gap, and on giving electrons and holes the same relaxation time.", "The undoped values hang on the gap, and the coefficient above all on the assumption that electrons and holes have the same relaxation time. At 600 K they hold only for a perfect crystal, since a real one's defects can outnumber so few carriers. At 300 K the gap is too wide for the sums to give them.", "A null Seebeck coefficient at one doping is where the Fermi level would lie over 0.5 eV beyond the gap, which wasn't calculated.", "The highest power factor is sought among the dopings of 10¹⁷ to 10²¹ per cm³ that give the coefficient the carriers' own sign, and leave the Fermi level within 0.5 eV of the gap. At 300 K its coefficient is under 100 μV/K in size, so the carriers' own conduction of heat would leave a poor thermoelectric."]}, "run_times": {"this_property": ["r²SCAN+SOC single point with band energies, 7 runs (4 atoms, 7×7×7 k-mesh): from 5 s (bands at 25 k-points) to 13 s (bands at 35 k-points) on 4 vCPUs, summing to 54 s.", "Gaussian-process model of a hybrid's correction to the bands, 3 runs: 1 to 2 s each on 4 vCPUs (AMD EPYC), summing to 4 s.", "HSE06+SOC single point with band energies, 2 runs (4 atoms, 5×5×5 k-mesh, light settings): 28 s (bands at 20 k-points) and 31 s (bands at 28 k-points) on 16 vCPUs.", "BoltzTraP2, band interpolation and Boltzmann transport (4 atoms, 7 bands, 80 irreducible k-points): 8 s on 4 vCPUs (AMD EPYC).", "BoltzTraP2, band interpolation and search for valleys (4 atoms, 7 bands, 80 irreducible k-points): 5 s on 4 vCPUs (AMD EPYC).", "Together these used 20 vCPU-minutes."]}}